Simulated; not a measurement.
{"formula": "La2Au3InGe4", "space_group": "P-4m2", "property": "electric field gradients and quadrupole couplings", "method": {"name": "r²SCAN", "program": "dft", "known_error": "These runs use's own PAW data, which differ from the ground state's."}, "notes": ["The gradients are for atoms at rest. Vzz is the tensor's principal value of largest size. A coupling is the size of eQVzz/h, for the isotope's tabulated quadrupole moment Q (Stone, IAEA, INDC(NDS)-0833, 2021). A site's number counts its element's sites in the structure's order.", "Spin–orbit coupling is left out, which can move the gradients at and beside Au and In. In our tests it moved some heavy elements' by next to nothing, and Bi's in Bi₂Se₃ by over half."], "caution": "Some of these results are doubtful; see the notes after them.", "structure": {"cell": {"a": 4.541, "c": 10.577}, "sites": [["La", "2g", 0, 0.5, 0.2614], ["Au", "1a", 0, 0, 0], ["Au", "2g", 0, 0.5, 0.6213], ["In", "1b", 0.5, 0.5, 0], ["Ge", "1c", 0.5, 0.5, 0.5], ["Ge", "1d", 0, 0, 0.5], ["Ge", "2g", 0, 0.5, 0.857]], "relaxed_in": "r²SCAN", "starting_structure": "a calculated one from the Alexandria database"}, "values": {"sites": {"La": {"Vzz_1e21_V_per_m2": 4.01, "asymmetry": 0.43, "isotope": "139La", "quadrupole_coupling_size_MHz": 20.0, "highest_NQR_line_MHz": 4.2}, "Au1": {"Vzz_1e21_V_per_m2": -10.9, "asymmetry": 0.0, "Vzz_axis": "along c", "isotope": "197Au", "quadrupole_coupling_size_MHz": 144, "highest_NQR_line_MHz": 72.2}, "Au2": {"Vzz_1e21_V_per_m2": 2.09, "asymmetry": 0.39, "Vzz_axis": "at right angles to c", "isotope": "197Au", "quadrupole_coupling_size_MHz": 27.6, "highest_NQR_line_MHz": 14.2}, "In": {"Vzz_1e21_V_per_m2": -10.9, "asymmetry": 0.0, "isotope": "115In", "quadrupole_coupling_size_MHz": 204, "highest_NQR_line_MHz": 34.0}, "Ge1": {"Vzz_1e21_V_per_m2": -8.81, "asymmetry": 0.0, "isotope": "73Ge", "quadrupole_coupling_size_MHz": 41.8, "highest_NQR_line_MHz": 6.96}, "Ge2": {"Vzz_1e21_V_per_m2": -9.38, "asymmetry": 0.0, "isotope": "73Ge", "quadrupole_coupling_size_MHz": 44.5, "highest_NQR_line_MHz": 7.41}, "Ge3": {"Vzz_1e21_V_per_m2": 1.93, "asymmetry": 0.25, "isotope": "73Ge", "quadrupole_coupling_size_MHz": 9.13, "highest_NQR_line_MHz": 1.51}}}, "ground_state": {"method": "r²SCAN", "program": "dft", "energy_above_hull_meV_per_atom": 71, "magnetic_order": "none"}, "notes_on_the_results": {"notes": ["At Au2, a coarser mesh of k-points changes the gradient by 16%.", "By Löwdin's projections in the DFT code, Au1's d orbitals hold 9.62 electrons, and dxy + dx²−y² − (dxz + dyz)/2 − dz² is +0.01, with z along the axis of Vzz; Au2's d orbitals hold 9.51 electrons, and dxy + dx²−y² − (dxz + dyz)/2 − dz² is 0.00, with z along the axis of Vzz. These counts move charge from anions to cations, so they compare only between sites with like neighbours, and to about 0.03 electron. A positive imbalance makes Vzz more positive, but uneven p orbitals, which aren't counted, often outweigh it.", "The gradient at Au1 and Au2 is less sure than the known error says. Those of linear gold(I) were 11 to 38% too small, and those of square-planar gold(III) up to 1.9 mm/s off, most of all where the measured one is near zero.", "At La, In, Ge1, Ge2 and Ge3, a coarser mesh of k-points may change the gradient by up to a quarter, or by 0.04 × 10²¹ V/m² where it is small."]}, "run_times": {"this_property": ["r²SCAN single point with electric field gradients (10 atoms, 1,800 k-points): 4.1 min on 4 vCPUs (Intel Xeon).", "r²SCAN single point with electric field gradients on a coarser k-mesh as a check (10 atoms, 800 k-points): 60 s on 4 vCPUs (Intel Xeon).", "r²SCAN single point (10 atoms, 384 k-points): 39 s on 4 vCPUs (AMD EPYC).", "Together these used 23 vCPU-minutes."]}}